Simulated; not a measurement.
{"formula": "PdInTe", "space_group": "F-43m", "property": "relaxed structure and formation energy", "method": {"name": "r²SCAN", "program": "dft", "known_error": "On compounds other than oxides and halides in our tests, it missed measured formation enthalpies by 0.06 eV per atom and volumes by 1.6% on average. Its competing phases and elements may have used any of our builds. Put on one zero, their energies agreed within 0.13 meV per atom in nine of ten, but about one magnetic run in fifty ended in another state."}, "notes": ["A learned potential took the relaxation's first steps, and DFT finished it. No distortion of lower symmetry was looked for, except any that an order of spins or orbitals brings, so the crystal may be unstable against one.", "The values with spin–orbit coupling rest on a further run, with no atom moved. All the others leave it out.", "The hull is built from a list of measured and predicted phases of these elements, in the same method. Most of those were relaxed by a learned potential and then loosely by DFT, which in a few left the potential's cell as it was.", "In our tests the cohesive energies of 22 transition metals missed by 0.4 eV per atom on average, and a compound carries its elements' errors in proportion.", "The states at the Fermi level are averaged over about 0.1 eV.", "Our list of phases has no other structure of this formula, so none was compared."], "values": {"formation_energy_eV_per_atom": -0.357, "energy_above_hull_meV_per_atom": 140, "cohesive_energy_eV_per_atom": 3.28, "band_gap_eV": 0.0, "states_at_fermi_level_per_eV_per_atom": 0.45, "unenhanced_sommerfeld_coefficient_mJ_per_K2_per_mol_of_atoms": 1.06, "density_g_per_cm3": 8.06, "volume_Å3_per_atom": 23.97, "magnetic_order": "none", "formation_energy_with_spin_orbit_eV_per_atom": -0.349, "band_gap_with_spin_orbit_eV": 0.0, "states_at_fermi_level_with_spin_orbit_per_eV_per_atom": 0.49, "dimensions_of_bonding": 3, "is_polar": false, "nearest_neighbours_Å": {"Pd–In": 2.86, "Pd–Te": 2.86}, "neighbours": {"Pd": "4 Te at 2.86 Å and 4 In at 2.86 Å [PdTe₄ tetrahedron]", "In": "4 Pd at 2.86 Å and 6 Te at 3.30 Å", "Te": "4 Pd at 2.86 Å and 6 In at 3.30 Å"}, "lowest_mixture_of_other_formulas": [{"formula": "In7Te10", "space_group": "R32", "share_of_atoms": 0.439, "formation_energy_eV_per_atom": -0.462, "structure_is_from": "the Materials Project"}, {"formula": "Pd13In9", "space_group": "P-3m1", "share_of_atoms": 0.373, "formation_energy_eV_per_atom": -0.588, "structure_is_by_analogy": true}, {"formula": "Pd3Te2", "space_group": "R32", "share_of_atoms": 0.188, "formation_energy_eV_per_atom": -0.398, "structure_is_from": "OQMD"}], "energy_above_that_mixture_meV_per_atom": 140}, "structure": {"cell": {"a": 6.601}, "sites": [["Pd", "4a", 0, 0, 0], ["In", "4c", 0.25, 0.25, 0.25], ["Te", "4d", 0.75, 0.75, 0.75]], "relaxed_in": "r²SCAN", "before_relaxation": {"source": "a calculated one from the Alexandria database", "space_group": "F-43m", "cell": {"a": 6.646}, "sites": [["Pd", "4a", 0, 0, 0], ["In", "4c", 0.25, 0.25, 0.25], ["Te", "4d", 0.75, 0.75, 0.75]]}}, "notes_on_the_results": {"notes": ["Through its 4 Te, Pd shares faces with 4 In, and corners with 12 Pd (Pd–Te–Pd 109°) and 12 In. Through its 6 Te, In shares faces with 4 Pd, edges with 12 In, and corners with 12 Pd and 6 In (In–Te–In 180°).", "The formation energy is relative to fcc Pd (ferromagnetic in r²SCAN, unlike the real metal; the moments lower that metal by about 10 meV per Pd atom), tetragonal In and trigonal Te.", "No lower state came from starting with parallel or opposed spins."]}, "run_times": {"relaxation_and_ground_state": ["The learned potential PET-MAD, first guess at the structure, which DFT may not use (3 atoms): 9 s on 4 vCPUs (AMD EPYC).", "r²SCAN single point, 8 runs: from 5 s (3 atoms, 432 k-points, light settings) to 12 s (6 atoms, 256 k-points, spin-polarised, light settings) on 4 vCPUs (Intel Xeon), summing to 61 s.", "r²SCAN relaxation, 2 runs (3 atoms): 8 s (8×8×8 k-mesh, 4 steps) and 15 s (14×14×14 k-mesh, 3 steps) on 4 vCPUs (Intel Xeon).", "r²SCAN single point with band energies (3 atoms, 9×9×9 k-mesh, bands at 108 k-points): 9 s on 4 vCPUs (Intel Xeon).", "r²SCAN single point with density of states (3 atoms, 12×12×12 k-mesh): 13 s on 4 vCPUs (Intel Xeon).", "r²SCAN+SOC single point with density of states (3 atoms, 12×12×12 k-mesh): 23 s on 4 vCPUs (Intel Xeon).", "Together these used 9.2 vCPU-minutes."]}}